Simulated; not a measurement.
{"property": "adsorption energy", "adsorbate": "SF6", "adsorbate_name": "sulfur hexafluoride", "adsorbate_formula": "F6S", "surface": "bare monoclinic ZrO₂(-111)", "series": ["Adsorption of fluorinating gases on bare monoclinic ZrO₂(-111), changing the gas", "Adsorption of compounds of S on bare monoclinic ZrO₂(-111), changing the ligands", "Adsorption of SF6 on bare oxides, changing the oxide", "Adsorption of SF6 on monoclinic ZrO₂(-111), changing how the surface is ended"], "definition": "The energy of the slab with one adsorbate, less those of the relaxed clean slab and the free adsorbate, so that a negative one means binding. It has no zero-point, thermal or spin–orbit term.", "method": "Plane-wave PAW DFT, with a dipole correction and Gaussian smearing of 0.01 eV, extrapolated to none. r²SCAN+rVV10 relaxed the slabs at a cutoff of 570 eV with the Γ point. rev-vdW-DF2, RPBE-D3, HSE06-D3 and ωB97M-V are self-consistent single points on those structures, at 510 eV (570 for ωB97M-V). D3 is the dftd3 library's, with zero damping for RPBE and Becke–Johnson damping for HSE06. The free adsorbate is in a box, at Γ. The DFT code's cutoffs are the middle of a smooth edge, and its single points have its search for lower electronic states. The slab's runs have no spin, and that with the adsorbate was tested for a magnetic state.", "slab": "The slab was cut from the bulk crystal, with 3 trilayers, of which the lowest is held. Its back is bare and relaxed. Its cell has 72 O and 36 Zr, and one adsorbate on one side, which is 0.75 per nm².", "search": "The learned potential PET-MAD with D3 and another learned potential proposed poses from 240 starts and 48 further moves. DFT took a few steps in 10 trials, and went on to relax 4. The search was for the whole molecule, and didn't look for its reactions, whose products may lie much lower. Starts were put in contact, so a barrier may lie between the gas and a structure here.", "known_errors": "Against 25 measured energies of small molecules on bare MgO, TiO₂ and ZnO, r²SCAN+rVV10 passed our check. It missed them by 0.12 eV on average (20% of their mean), always binding too strongly, and changes between like cases by 0.08 eV (23%). The other methods' errors in the energies were 9% in rev-vdW-DF2, 17% in RPBE-D3, 24% in HSE06-D3 and 19% in ωB97M-V. None of those adsorbates had F or S, so this case counts as unchecked. In 76 adsorptions of molecules on silicon and, less often, its oxide and nitride, mostly weak ones, the mean differences from our values corrected to CCSD(T) were 8% (0.05 eV) for r²SCAN+rVV10, 10% for rev-vdW-DF2, 12% for ωB97M-V, 15% for RPBE-D3 and 17% for HSE06-D3. In 70 random cases, two searches that were at least as thorough as this one differed by over 0.05 eV in five (by up to 1.2 eV, or about 50%), and in a sixth only one of them found a minimum with the molecule whole. So a lower structure is missed in a few per cent or more. In 25 cases, 1.3 to 2 times the area moved the energy by 0.02 eV on average (1%), and 0.19 at most. In 27 cases on nine crystalline faces, a slab half as thick again moved it by 0.01 eV on average (1%) and 0.08 at most, but on rutile TiO₂(110) the thickness moved it by up to 0.3 eV (12%).", "adsorption_energy_eV": {"r²SCAN+rVV10": -0.44, "rev-vdW-DF2": -0.28, "RPBE-D3": -0.22, "HSE06-D3": -0.4, "ωB97M-V": -0.43}, "agreement": "The 5 functionals agree on the sign. They span 0.22 eV, or 50% of r²SCAN+rVV10's value.", "in_r²SCAN+rVV10": {"geometry": {"about": "A bond here is a distance within 0.4 Å of the sum of two covalent radii, or 0.3 Å with H.", "binding": "1 of its F is bonded to 1 Zr of the surface.", "bonds_to_the_surface": {"adsorbate F (which had bonds to 1 S) to surface Zr (which had bonds to 6 O)": {"ang": [2.68], "bond_index_ICOBI": [0.08]}}, "height_of_its_lowest_F_over_the_outermost_O_ang": 1.35, "its_most_changed_bonds_free_and_adsorbed_ang": {"S–F": [[1.574, 1.598], [1.574, 1.596], [1.574, 1.561], [1.574, 1.565]]}, "largest_move_in_the_slab_but_for_H_ang": {"O": 0.11}, "shortest_distance_to_its_periodic_images_ang": 9.89}, "parts_of_the_energy_eV": {"straining_the_slab": 0.02, "straining_the_adsorbate": 0.02, "joining_the_two_in_those_shapes": -0.48}, "rVV10's_term_within_the_whole_eV": -0.28, "bader_charges_e": {"net_on_the_adsorbate's_atoms": -0.03, "at_its_closest_bonds_before_and_after": {"adsorbate F (which had bonds to 1 S)": [-0.69, -0.71], "surface Zr (which had bonds to 6 O)": [2.65, 2.66]}}, "dipole_of_the_free_adsorbate_debye": 0.0, "shift_of_the_vacuum_level_on_adsorption_eV": -0.32, "other_relaxed_structures": [{"binding": "1 of its F is bonded to 1 Zr of the surface.", "closest_bonds": ["adsorbate F (which had bonds to 1 S) to surface Zr (which had bonds to 6 O), 2.59 Å"], "energy_from_the_same_zero_eV": -0.4}, {"binding": "Its F is near enough to the surface's Zr for a long or partial bond.", "closest_bonds": ["adsorbate F (which had bonds to 1 S) to surface Zr (which had bonds to 6 O), 2.76 Å"], "energy_from_the_same_zero_eV": -0.39}], "structure": {"about": "In Å, from the slab's nearest atom, with z along the outward normal.", "cell_ang": [[11.97, 0.0, 0.0], [-4.981, 11.115, 0.0], [0.0, 0.0, 30.0]], "adsorbate": ["S 1.78 -0.42 3.64", "F 2.78 -1.02 4.69", "F 0.69 -0.23 4.74", "F 1.23 -1.85 3.31", "F 2.33 1.02 3.91", "F 2.89 -0.60 2.50", "F 0.78 0.20 2.56"], "nearest_atoms_of_the_slab": ["Zr 0.00 0.00 0.00", "Zr 3.18 -1.23 -0.28", "O 2.02 0.58 -0.09", "O -0.61 2.07 0.62", "O 1.25 -1.76 0.21", "O 5.06 -1.65 0.61", "O -1.20 -1.56 0.71", "O 1.48 -4.33 1.16", "O 2.14 3.04 1.15", "Zr -0.05 -3.45 0.25"]}}, "orbital_levels_from_the_vacuum_eV": {"about": "A thin slab's edges differ from a thick crystal's, and may be those of either face. An empty level within 1.2 eV of the vacuum is left out.", "r²SCAN+rVV10": {"clean_slab_over_the_whole_zone": {"highest_filled": -6.85, "lowest_empty": -2.74}, "free_adsorbate": {"highest_filled": -10.69, "lowest_empty": -2.46}, "with_the_adsorbate_on_the_mesh": {"highest_filled": -6.57, "lowest_empty": -3.07, "shares_of_those_on_the_adsorbate": [0.0, 0.94]}}, "HSE06": {"clean_slab_over_the_whole_zone": {"highest_filled": -7.54, "lowest_empty": -2.34}, "free_adsorbate": {"highest_filled": -12.01, "lowest_empty": -2.0}, "with_the_adsorbate_on_the_mesh": {"highest_filled": -7.26, "lowest_empty": -2.54, "shares_of_those_on_the_adsorbate": [0.0, 0.92]}}}, "runs_below": "They are those on the slab with its adsorbate, and any that ran out of memory. The references' had like inputs, and are left out with their warnings. The first steps were stopped after six on purpose, which the DFT code can call a failure.", "run_times": ["relaxations with a learned potential, and not DFT (115 atoms): 35 s on one shared H100.", "search for poses with the learned potential PET-MAD-S 1.6.0 and D3 (115 atoms): 1,637 s on 16 vCPUs (Intel Xeon).", "r²SCAN+rVV10 first steps from several poses in the DFT code, 3 runs (115 atoms): 272 to 513 s each on 8 vCPUs (AMD EPYC).", "r²SCAN+rVV10 relaxation, 2 runs (115 atoms): 323 to 557 s each on 8 vCPUs (AMD EPYC, Intel Xeon).", "r²SCAN+rVV10 single point, 3 runs (115 atoms): 253 to 361 s each on 8 vCPUs (AMD EPYC).", "rev-vdW-DF2 and RPBE single points (115 atoms): 61 s on 8 vCPUs (AMD EPYC).", "HSE06 single point (115 atoms): 15 s on one H200.", "ωB97M-V single point (115 atoms): 34 s on one H200."]}